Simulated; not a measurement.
{"series": "The resistivity of foreign atoms between the sites of ZrAl", "what_changes": "the foreign element", "about": "These values are gathered from the members' own records, and the series may have further members that aren't given here. A pair of members is compared in the methods that have both. The methods disagree on it if two put it in opposite orders, each by more than any stated margin, and it's otherwise too close to tell if one is within that margin. Signs are counted likewise. A percentage is null where the mean size is within the margin. Agreement between methods doesn't show that they're right.", "quantities": [{"quantity": "the added resistivity in the dilute limit, in µΩ·cm per at.%, as a mean over directions", "methods_and_checks": ["The cold residual resistivity of a lone relaxed defect, by plane-wave PAW DFT, with no spin–orbit coupling. This method passed its lab check on elemental metals. The main method differed from the measured residual resistivities of 67 solutes and vacancies, in 12 elemental metals, by 30% on average, where our limit for passing is 35%. The 6 vacancies were off by a factor of 1.6 on average (5 too high), and the 12 solutes in cobalt by a factor of 1.6 on average (11 too low). The worst was a magnetic solute, too low by a factor of 4.9 in r²SCAN, but within a quarter in three other functionals. The main method differed from 6 less certain values, among them Ru's only two, by a factor of 2.3 on average. We found no measurement for Rh, Ir or a compound."], "members": [{"member": "C", "r²SCAN": 13.0, "PBEsol": 13.0, "RPBE": 13.1, "LAK": 13.5}, {"member": "N", "r²SCAN": 15.0, "PBEsol": 15.1, "RPBE": 15.2, "LAK": 15.5}, {"member": "O", "r²SCAN": 18.6, "PBEsol": 18.4, "RPBE": 18.4, "LAK": 18.6}, {"member": "Cl", "r²SCAN": 26.6, "PBEsol": 26.8, "RPBE": 27.0, "LAK": 27.0}], "agreement": {"margin": 0.1, "all methods": {"on_each_member's_sign": {"agree": 4, "disagree": 0}, "on_each_pair's_order": {"agree": 6, "disagree": 0}}, "PBEsol against r²SCAN": {"on_each_member's_sign": {"agree": 4, "disagree": 0}, "on_each_pair's_order": {"agree": 6, "disagree": 0}, "mean_difference": 0.025, "mean_absolute_difference_as_percent_of_the_mean_size": 0.7, "mean_absolute_difference_in_changes_between_members_as_percent_of_their_mean_size": 2.9}, "RPBE against r²SCAN": {"on_each_member's_sign": {"agree": 4, "disagree": 0}, "on_each_pair's_order": {"agree": 6, "disagree": 0}, "mean_difference": 0.125, "mean_absolute_difference_as_percent_of_the_mean_size": 1.2, "mean_absolute_difference_in_changes_between_members_as_percent_of_their_mean_size": 4.3}, "LAK against r²SCAN": {"on_each_member's_sign": {"agree": 4, "disagree": 0}, "on_each_pair's_order": {"agree": 6, "disagree": 0}, "mean_difference": 0.35, "mean_absolute_difference_as_percent_of_the_mean_size": 1.9, "mean_absolute_difference_in_changes_between_members_as_percent_of_their_mean_size": 3.6}}}]}